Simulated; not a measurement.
{"formula": "Sc2Pt3Sn", "space_group": "P-3m1", "property": "orbital make-up of the electronic states", "method": {"name": "r²SCAN, with Löwdin's projections of the states", "program": "our DFT code", "known_error": "In our tests on 61 crystals, our DFT code and VASP agreed within 0.05 eV on a centre and 1 point on a share nine times in ten, but another choice of orbitals often changes a share by 10 to 60% of itself, and typically moves a centre by 0.1 eV, or by 0.3 for an early metal's d and 0.7 for a metal's p."}, "notes": ["Our DFT code projects the states on free atoms' orbitals, made orthogonal by Löwdin's method, and our own script averages over energy, so counts and shares are approximate.", "A shell's centre is the mean energy of the middle 80% of its filled states, over all its element's atoms, and its marks are the means around their 10% and 90% points. Its count includes its share of the bonds, so a formally empty shell has one too.", "Energies are from the Fermi level, and states are counted down to −12 eV, or −17 for Sc 3d, Sn 5s and Sn 5p. A shell may have gaps between its marks, so its centre is a mean and needn't be a level. Weight in a distant band can pull a mark far out, and the centre too.", "Densities of states are of both spins, and are converged to about 5%, except beside narrow peaks and in dips. Those at the Fermi level are averaged over about 0.1 eV, so beside a steep edge they take in its tail.", "The rest of the states lies in shells that aren't named, such as most elements' outer s, or in no orbital, as between the atoms. Most metals' empty p shells aren't projected on, so their neighbours' counts and shares take in part of that weight.", "The d shell of Sc is wide enough to take in part of the neighbours' states, so its weight in the filled states and at the Fermi level can be too high.", "These states are calculated without spin–orbit coupling, which would split Pt 5d and Sn 5p."], "structure": {"cell": {"a": 4.625, "c": 11.538}, "sites": [["Sc", "1a", 0, 0, 0], ["Sc", "1b", 0, 0, 0.5], ["Sc", "2d", "1/3", "2/3", 0.1713], ["Pt", "2c", 0, 0, 0.2418], ["Pt", "2d", "1/3", "2/3", 0.4286], ["Pt", "2d", "1/3", "2/3", 0.9302], ["Sn", "2d", "1/3", "2/3", 0.6699]], "relaxed_in": "r²SCAN", "starting_structure": "a calculated one from the Alexandria database"}, "values": {"filled_shells": {"Sc 3d": {"electrons_per_atom": 1.8, "centre_eV": -3.05, "lower_mark_eV": -5.6, "upper_mark_eV": -0.4}, "Pt 5d": {"electrons_per_atom": 9.1, "centre_eV": -3.6, "lower_mark_eV": -5.0, "upper_mark_eV": -1.9}, "Sn 5s": {"electrons_per_atom": 1.4, "centre_eV": -8.25, "lower_mark_eV": -10.0, "upper_mark_eV": -1.8}, "Sn 5p": {"electrons_per_atom": 2.9, "centre_eV": -4.16, "lower_mark_eV": -6.5, "upper_mark_eV": -0.7}}, "states_at_the_fermi_level_per_eV_per_atom": 0.47, "mean_states_per_eV_per_atom_in_ranges_from_the_fermi_level": {"−1.5 to 0 eV": 0.49, "−0.3 to 0 eV": 0.48, "0 to 0.3 eV": 0.48, "0 to 1.5 eV": 0.51}, "shares_at_the_fermi_level_percent": {"Sc 3d": 33, "Pt 5d": 31, "Sn 5p": 16, "Sn 5s": 3, "the rest": 17}, "states_at_the_fermi_level_per_eV_per_atom_of_its_element": {"Sc 3d": 0.46, "Pt 5d": 0.29, "Sn 5s": 0.081, "Sn 5p": 0.45}}, "ground_state": {"method": "r²SCAN", "program": "our DFT code", "energy_above_hull_meV_per_atom": 91, "magnetic_order": "none"}, "notes_on_the_results": {"notes": ["Within 1.5 eV of the Fermi level the density of states, per eV and atom and averaged over about 0.1 eV, is highest (0.81) at −1.05 eV. It stays above half of that from −1.23 to +0.28 eV. Within 1.5 eV of the Fermi level it is lowest (0.16) at −1.35 eV."]}, "run_times": {"this_property": ["Our DFT code, r²SCAN single point with density of states (12 atoms, 243 k-points, 1,536-point k-mesh for the density of states): 24 s on 16 vCPUs (AMD EPYC)."]}}